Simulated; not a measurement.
{"formula": "HgZnTe2", "space_group": "P-4m2", "property": "point defect", "of": {"defect": "Te on Hg's site"}, "method": {"name": "r²SCAN+rVV10 supercell at one k-point, searched from several starting structures in PBEsol, corrected for its size, and set against HSE06's band edges", "program": "VASP 6.6.1, with our DFT code for the band edges and the permittivity, and pydefect 0.10.1 for the correction"}, "notes": ["The remaining notes are on the crystal's structure and ground state.", "The ground state's two gaps alone don't show whether spin–orbit coupling has inverted the bands.", "Without spin–orbit coupling, a narrow gap in r²SCAN+rVV10 of a compound of Sb, Te, Hg or Tl can be too wide as well as too narrow.", "With spin–orbit coupling a gap in r²SCAN+rVV10 is usually too narrow, unless the bands are inverted, so it needn't be nearer the real one than the gap without."], "caution": "Some of these results are doubtful; see the notes after them.", "values": {"host_band_gap_eV": 0.97, "stable_charges": [2, 1, 0], "transition_levels": [{"charges": "+2/+1", "above_valence_band_eV": 0.05, "below_conduction_band_eV": 0.92}, {"charges": "+1/0", "above_valence_band_eV": 0.26, "below_conduction_band_eV": 0.71}], "formation_energy_with_fermi_level_at_valence_band_top_eV": {"+2": 1.22, "+1": 1.27, "0": 1.52, "-1": 2.56, "-2": 3.46}, "formation_energy_with_fermi_level_in_mid_gap_eV": 1.52, "growth_for_these_energies": {"favours_the_defect": "most", "chemical_potentials_from_elements_at_0_K_eV": {"Te": 0.0, "Hg": -0.32}, "in_equilibrium_with": ["the phases into which the crystal would decompose, in its place", "elemental Te", "solid HgTe from the Materials Project"]}, "opposite_growth": {"chemical_potentials_from_elements_at_0_K_eV": {"Te": -0.32, "Hg": 0.0}, "in_equilibrium_with": ["the phases into which the crystal would decompose, in its place", "elemental Hg", "solid HgTe from the Materials Project"], "adds_to_formation_energy_eV": 0.64}, "unpaired_electrons": {"+2": 0, "+1": 1, "0": 0}, "capture_of_a_carrier": {"charge_before": 1, "captures": "electron", "zero_phonon_line_eV": 0.71, "relaxation_energy_eV": 0.4, "mean_phonon_energy_meV": 13, "huang_rhys_factor": null, "classical_barrier_to_nonradiative_capture_eV": 0.06, "emission_peak_if_radiative_eV": null, "emission_width_at_300_K_eV": null}}, "structure": {"cell": {"a": 4.439, "c": 6.341}, "sites": [["Hg", "1a", 0, 0, 0], ["Zn", "1c", 0.5, 0.5, 0.5], ["Te", "2g", 0, 0.5, 0.2717]], "relaxed_in": "r²SCAN+rVV10", "starting_structure": "a calculated one from the Materials Project"}, "ground_state": {"method": "r²SCAN+rVV10", "program": "our DFT code", "energy_above_hull_meV_per_atom": 11, "magnetic_order": "none"}, "notes_on_the_results": {"notes": ["Charges from +4 to −2 were calculated, in a supercell of 48 atoms whose images lie 11.8 Å apart. There, at one mean-value k-point, away from Γ, VASP relaxed 27 defect structures with PBEsol, and then, with r²SCAN+rVV10, the best at each charge that the defect held. A relaxation stops, often at its first step in the second functional, once it is predicted to gain under 4 meV more in the first or 8 meV in the second, and that gain is counted. One that runs out of steps may have up to 50 meV left. The size correction (after Kumagai and Oba) uses a static permittivity of 14.2 to 17.1 by axis. Across a direct gap of only 0.54 eV that permittivity may be too large, and so the correction too small.", "Aligned by the mean electrostatic potential, HSE06's valence-band top lies 0.22 eV below r²SCAN+rVV10's, and its conduction-band bottom 0.24 eV above r²SCAN+rVV10's, whose gap is 0.51 eV with the supercell's settings. These values leave out spin–orbit coupling, which narrows the ground state's gap by 0.25 eV. Unless it is said below, a deep level stays put while those edges move, so its depth changes by that edge's shift.", "No negative state was found to be stable in the gap (though −2 misses by under 0.01 eV).", "At a charge of +2, it has 4 Te at 2.94 to 2.98 Å, where Hg had 4 Te at 2.81 Å. At a charge of +1, with one unpaired electron and 78% of the atoms' spin on two Te, it has 4 Te at 2.90 to 3.36 Å, where Hg had 4 Te at 2.81 Å, and lies 0.6 Å off the site. At a charge of 0, it has 3 Te at 2.87 to 3.01 Å, where Hg had 4 Te at 2.81 Å (of which 1 Te is now 3.62 Å away), and lies 1.0 Å off the site.", "At a charge of −2 it or the atoms near it can rearrange, but the best such structure that was found misses being stable by 0.00 eV where it comes nearest: it has 2 Te at 2.75 to 3.17 Å and 1 Hg at 2.76 Å, where Hg had 4 Te at 2.81 Å (of which 2 Te are now 3.63 to 3.74 Å away), and lies 1.7 Å off the site, and one Te atom has moved 1.2 Å away from the defect's site.", "These energies put the crystal 11 meV per atom above its competing phases of other formulas, which is within the functional's error, so it is taken as level with them, which narrows the chemical potentials' range or fixes them.", "At a charge of +1 the defect can capture an electron from the conduction-band bottom, which frees 0.71 eV. The atoms then move, by 19.0 amu^½ Å in mass-weighted distance, and give 0.40 eV to phonons, so the emission peaks at 0.31 eV. Of that relaxation, 0.06 eV is the correction for the cell's size, mostly for the ions' polarisation beyond it. The motion and its forces are only those within the cell. By the forces that set off that motion, the phonons' mean energy is 13 meV, and so the Huang–Rhys factor is 31. That makes the band 0.17 eV wide at half its height in the cold, and 0.34 eV at 300 K. The two states' parabolas cross 0.06 eV up, which is the classical barrier to capture without light. Any error in HSE06's gap passes into these energies. Stiff modes rule the phonons' mean energy, and far softer ones the atoms' motion, so that Huang–Rhys factor can't be trusted. By these energies so much of what the capture frees goes to phonons that it would hardly give light, so its peak and width are only for information. In our tests in GaN, this method's emission peaks were 0.15 to 0.9 eV too low.", "That near the valence-band top, and at so high a charge, (+2/+1) may not lie in the gap at all, given the error of the correction for the cell's size.", "The level (+2/+1) lies inside r²SCAN's own valence band, and would leave the gap if it moved with that edge to HSE06's. The charge +1 is stable by only 0.10 eV, which is within this method's error, so it may not be stable at all. Only the nearest neighbours are listed, so longer bonds may be left out.", "The remaining notes are on the crystal's structure and ground state.", "Another structure of this formula, one built by analogy in space group I-42d, lies 8 meV per atom below the crystal."], "on_the_method": {"known_error": "This sort of defect wasn't checked systematically, but donors' levels deeper than 0.1 eV were 0.4 eV from measured ones on average, and anion vacancies' 0.6 eV; formation energies were 0.5 eV off for Schottky and Frenkel pairs, nearly all in halides, and a like calculation of neutral oxygen vacancies was 0.8 eV off."}}, "run_times": {"this_property": ["Our DFT code, r²SCAN single point, 2 runs (4 atoms): 7 s (72 k-points) and 8 s (294 k-points) on 4 vCPUs (AMD EPYC).", "Our DFT code, r²SCAN single point with band energies, 2 runs (4 atoms, 245 k-points): 7 s (bands at 3 k-points) and 15 s (bands at 100 k-points) on 4 vCPUs (AMD EPYC).", "Our DFT code, HSE06 single point (4 atoms, 108 k-points): 26 s on 16 vCPUs (Intel Xeon).", "Our DFT code, r²SCAN single point with band energies (4 atoms, 245 k-points, bands at 4 k-points): 8 s on 4 vCPUs (Intel Xeon).", "Our DFT code, r²SCAN DFPT Γ-point phonons, permittivity and Born charges with their ground state (4 atoms, 294 k-points, further k-points of its own for the field's response): 88 s on 16 vCPUs (Intel Xeon).", "pydefect, finite-size charge corrections, 26 runs: 2 to 4 s each on 4 vCPUs, summing to 78 s.", "Its runs, timed or not, include those on the perfect crystal, and any on an element, but not those behind its hull of competing phases."]}}